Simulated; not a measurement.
{"formula": "MgSiO3", "space_group": "R-3", "property": "point defect", "of": {"defect": "Ni on Mg's site"}, "method": {"name": "r²SCAN supercell at one k-point, searched from several starting structures in PBEsol, relaxed in VASP, given its energies by single points in our DFT code, corrected for its size, and set against HSE06's band edges", "program": "VASP 6.6.1 for the supercells' structures, with our DFT code for their energies, our DFT code for the band edges and the permittivity, and pydefect 0.10.1 for the correction", "known_error": "Twenty-nine levels of Ti to Cu, nearly all in tetrahedral semiconductors, were 0.2 eV from measured ones on average, but both in gaps of over 3.5 eV were 0.8 too high; formation energies were 0.5 eV off for Schottky and Frenkel pairs, nearly all in halides, and a like calculation of neutral oxygen vacancies was 0.8 eV off. All those tests but the oxygen vacancies' had VASP's energies for the supercells, and not our DFT code's. The cells weren't relaxed again in our DFT code, which would usually change the energies only slightly. A capture's relaxation and emission peak are more sensitive to that."}, "notes": ["Charges from +2 to −2 were calculated, in a supercell of 80 atoms whose images lie 9.5 Å apart. There, at one mean-value k-point, away from Γ, VASP relaxed 23 defect structures with PBEsol, and then, with r²SCAN, the best at each charge that the defect held. A relaxation stops, often at its first step in the second functional, once it is predicted to gain under 4 meV more in the first or 8 meV in the second, and that gain is counted. One that runs out of steps may have up to 50 meV left. The size correction (after Kumagai and Oba) uses a static permittivity of 9.2 to 9.3 by axis.", "The remaining notes are on the crystal's structure and ground state.", "The gap in r²SCAN is typically 20 to 30% too narrow, by our tests."], "caution": "Some of these results are doubtful; see the notes after them.", "values": {"host_band_gap_eV": 8.13, "stable_charges": [2, 1, 0, -1, -2], "transition_levels": [{"charges": "+2/+1", "above_valence_band_eV": 1.2, "below_conduction_band_eV": 6.94}, {"charges": "+1/0", "above_valence_band_eV": 1.6, "below_conduction_band_eV": 6.54}, {"charges": "0/-1", "above_valence_band_eV": 6.06, "below_conduction_band_eV": 2.07}, {"charges": "-1/-2", "above_valence_band_eV": 8.0, "below_conduction_band_eV": 0.14}], "formation_energy_with_fermi_level_at_valence_band_top_eV": {"+2": -2.79, "+1": -1.59, "0": 0.01, "-1": 6.07, "-2": 14.07}, "formation_energy_with_fermi_level_in_mid_gap_eV": 0.01, "growth_for_these_energies": {"favours_the_defect": "most", "chemical_potentials_from_elements_at_0_K_eV": {"Ni": -1.34, "Mg": -5.14}, "in_equilibrium_with": ["the phases into which the crystal would decompose, in its place", "solid Mg₂SiO₄ from the Materials Project", "solid Mg₇NiSi₄O₁₆ (structure by analogy)"]}, "unpaired_electrons": {"+2": 0, "+1": 1, "0": 2, "-1": 1, "-2": 0}, "capture_of_a_carrier": {"charge_before": -1, "captures": "hole", "zero_phonon_line_eV": 6.06, "relaxation_energy_eV": 1.21, "mean_phonon_energy_meV": 80, "huang_rhys_factor": 15.2, "classical_barrier_to_nonradiative_capture_eV": 4.85, "emission_peak_if_radiative_eV": 4.85, "emission_width_at_300_K_eV": 0.77}}, "structure": {"cell": {"a": 4.731, "c": 13.562}, "sites": [["Mg", "6c", 0, 0, 0.1404], ["Si", "6c", 0, 0, 0.3422], ["O", "18f", 0.0113, 0.3807, 0.9264]], "relaxed_in": "r²SCAN", "starting_structure": "a calculated one from the Materials Project"}, "ground_state": {"method": "r²SCAN", "program": "our DFT code", "energy_above_hull_meV_per_atom": 109, "magnetic_order": "none"}, "notes_on_the_results": {"notes": ["Aligned by the mean electrostatic potential, HSE06's valence-band top lies 0.89 eV below r²SCAN's, and its conduction-band bottom 0.16 eV above r²SCAN's, whose gap is 7.09 eV with the supercell's settings. Unless it is said below, a deep level stays put while those edges move, so its depth changes by that edge's shift.", "The formation energies and levels are from single points in our DFT code with r²SCAN, at the same k-point, on the structures that VASP relaxed: the perfect cell's and the defect's at charges of +2, +1, 0, −1 and −2. The elements' energies are our DFT code's too, as the chemical potentials are. The structures, the spins, the orbitals that decide which states count and the relaxation that follows a capture are VASP's. So are r²SCAN's own gap and band edges above, and the energy by which the perfect crystal traps a carrier, which therefore compares only roughly with the energies here.", "At a charge of 0, with two unpaired electrons and 84% of the atoms' spin on one Ni, it has 6 O at 2.00 to 2.14 Å, where Mg had 6 O at 1.99 to 2.17 Å. At a charge of −1, with one unpaired electron and 93% of the atoms' spin on one Ni, it has 6 O at 1.99 to 2.37 Å, where Mg had 6 O at 1.99 to 2.17 Å. At a charge of +1, with one unpaired electron and 75% of the atoms' spin on one Ni, it has 6 O at 1.91 to 2.11 Å, where Mg had 6 O at 1.99 to 2.17 Å. At a charge of +2, it has 6 O at 1.93 to 1.97 Å, where Mg had 6 O at 1.99 to 2.17 Å. At a charge of −2, it has 3 O at 1.93 Å, where Mg had 6 O at 1.99 to 2.17 Å (of which 3 O are now 2.89 Å away), and lies 0.7 Å off the site.", "These energies put the crystal 102 meV per atom above its competing phases of other formulas, so it is taken as level with them, which narrows the chemical potentials' range or fixes them.", "At a charge of −1 the defect can capture a hole from the valence-band top, which frees 6.06 eV. The atoms then move, by 1.8 amu^½ Å in mass-weighted distance, and give 1.21 eV to phonons, so the emission peaks at 4.85 eV. Of that relaxation, 0.49 eV is the correction for the cell's size, mostly for the ions' polarisation beyond it. The motion and its forces are only those within the cell. By the forces that set off that motion, the phonons' mean energy is 80 meV, and so the Huang–Rhys factor is 15. That makes the band 0.73 eV wide at half its height in the cold, and 0.77 eV at 300 K. The two states' parabolas cross 4.8 eV up, which is the classical barrier to capture without light. Any error in HSE06's gap passes into these energies. Stiff modes rule the phonons' mean energy, so the Huang–Rhys factor is a lower bound. This isn't the light of a transition within Ni's own d or f shells, which wasn't calculated. The hole is taken from its band's edge, though by this method it first traps itself in this crystal, by 0.93 eV, which would lower the zero-phonon line by as much. In our tests in GaN, this method's emission peaks were 0.15 to 0.9 eV too low.", "Where Ni has a partly filled d or f shell, its levels are less sure, since r²SCAN misplaces such a shell. That near the conduction-band bottom, and at so high a charge, (−1/−2) may not lie in the gap at all, given the error of the correction for the cell's size.", "O₂ is taken as no richer than at 1000 K and 1 bar, and all else is at 0 K. With the Fermi level less than 1.59 eV above the valence-band top, or less than 2.06 eV below the conduction-band bottom, its energy is below zero, so it would form until it had pushed the Fermi level back. No growth is in equilibrium with so unstable a crystal. Its own atoms' chemical potentials are on average 0.10 eV higher than those that are used, and one element's may be many times that, which would shift the formation energies, but not the levels.", "The level (−1/−2) lies inside r²SCAN's own conduction band, and would leave the gap if it moved with that edge to HSE06's. An electron that might trap itself beside it wasn't sought. Only the nearest neighbours are listed, so longer bonds may be left out. HSE06 often makes so wide a gap too narrow, by a few tenths of an eV or, in the widest, by over 2 eV, so levels may lie further from one edge or both than is given, and one just inside the true gap may be missed. The edges' error also passes into the formation energies of charged states, and of those with a shallow or localised carrier.", "The remaining notes are on the crystal's structure and ground state.", "The crystal lies 109 meV per atom above another structure of this formula, a measured one (COD 1548551) in space group P2_1/c."]}, "run_times": {"this_property": ["Our DFT code, r²SCAN single point (10 atoms, 100 k-points): 5 s on 4 vCPUs (AMD EPYC).", "Our DFT code, HSE06 single point with band energies (10 atoms, 4×4×4 k-mesh, bands at 1 k-point): 11 s on 16 vCPUs (AMD EPYC).", "Our DFT code, r²SCAN single point with band energies (10 atoms, 6×6×6 k-mesh, bands at 4 k-points): 7 s on 4 vCPUs (AMD EPYC).", "Our DFT code, r²SCAN DFPT Γ-point phonons, permittivity and Born charges with their ground state (10 atoms, 100 k-points, further k-points of its own for the field's response): 11 s on 16 vCPUs (AMD EPYC).", "pydefect, finite-size charge corrections, 25 runs: 2 to 3 s each on 4 vCPUs, summing to 55 s.", "Our DFT code, r²SCAN single point, 6 runs (80 atoms, 1 k-point): from 19 s (charged cell) to 38 s (spin-polarised, charged cell) on 4 vCPUs (Intel Xeon), summing to 2.8 min.", "Its runs, timed or not, include those on the perfect crystal, and any on an element, but not those behind its hull of competing phases."]}}